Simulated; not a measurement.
{"subject": "Segregation of Si in place of Al to the coincidence interface of NiAl(110) with Ta-terminated WC-type TaN(0001)", "series": ["Guests in place of Al at the coincidence interface of NiAl(110) with Ta-terminated WC-type TaN(0001), in which the guest changes", "Si in place of Al at the interfaces of NiAl (CsCl type), in which the other material or the faces that meet changes"], "method": "Plane-wave PAW r²SCAN, at a cutoff of 510 eV, with no spin–orbit coupling, zero-point energy or entropy. The periodic cell has 296 sites and one guest for every 1.51 nm² of the interface, 11.8 Å from its images. Its size is fixed, and its second interface, whose atoms are held, is 12.5 Å away across the NiAl. The learned potential PET-MAD proposed forms at the interface from 102 starts. r²SCAN relaxed 7 of those forms, mostly the likeliest to be lowest. The perfect crystal, in a cell of 128 sites, was searched likewise. Throughout, the perfect crystal included, the guest replaces one Al atom. It may prefer another sort of site, which isn't compared here. A guest beside a vacancy wasn't tried, and a large one may lie lower there. Nor was it tried on the sites of the TaN or inside that, where it may lie lower. Relaxations ran to 0.015 eV/Å, looser than the program's default, on 3 k-points with a Gaussian smearing of 0.25 eV. Each energy is a single point on 17 k-points, at a smearing of 0.15 eV, with a search for lower electronic states, extrapolated to no smearing. In those the program solves a few k-points and interpolates to the rest, which isn't its default, and the search's trials take a coarser mesh. The other cells' meshes are about as dense. The other methods are such single points on r²SCAN's lowest structures, scaled to their own volume of NiAl: PBEsol (480 eV, lengths × 0.9993) and RPBE (480 eV, lengths × 1.0186). Neighbours are an element's atoms up to 1.25 times as far as its nearest. A Bader charge is left out where the program warned that the basins are ill-defined. A segregation energy is a form's energy less that of the guest's lowest form in the perfect crystal, so a negative one means that the interface binds it. Whether the guest would dissolve or precipitate isn't tested.", "known_errors": "In our tests on 6 cases at interfaces, twice the area moved the lowest segregation energy by 0.04 eV on average (8% of the mean size, and at most 0.11 eV), and the change in the work of separation by 0.07 eV on average (8% of the mean size, and at most 0.18 eV). Harder searches on other potentials found a form over 0.05 eV lower, in the bulk or at the interface, in none of 20 random cases, and on the faces in 4 of 20. None of those tests had a compound wire or SiO2. ", "lab_check": "Too few measurements could be compared to pass or fail our segregation energies at interfaces. Against the only one, a loosely measured enthalpy at Al's interface with Al₂O₃, r²SCAN bound the guest too weakly, by 57% of the measured size.", "clean_interface": {"method": "r²SCAN", "surface_cells_of_wire_and_partner": [13, 20], "angle_between_their_shortest_lattice_vectors_deg": 16.1, "wire_strain_percent": 0, "partner_principal_strains_percent": [1.5, -0.6], "wire_thickness_A": 12.5, "partner_thickness_A": 11.0, "wire_atoms_in_a_full_layer": 26, "wire_atoms_added_at_the_interface": 0, "wires_outer_layers": [{"atoms": 26, "spacing_from_the_partners_first_layer_A": 2.31}], "pairs_across_the_interface": {"Al-N": {"shortest_A": 3.79}, "Al-Ta": {"shortest_A": 2.63, "within_3.49_A": {"pairs_per_nm2": 24.5, "mean_A": 2.92}}, "Ni-N": {"shortest_A": 3.62}, "Ni-Ta": {"shortest_A": 2.47, "within_3.53_A": {"pairs_per_nm2": 26.5, "mean_A": 2.9}}}, "work_of_separation_J_m2": 4.13, "work_of_parting_one_layer_within_the_wire_J_m2": 3.11, "found_by": "learned potentials' searches over translations and the number of the wire's formula units, with the lowest forms relaxed in r²SCAN. The orientation and termination were chosen, and the interface was kept sharp."}, "in_the_perfect_crystal": [{"form": "in place of Al", "r²SCAN": {"site_without_the_guest": {"neighbours": "8 Ni at a mean 2.48 Å and 6 Al at a mean 2.86 Å", "Voronoi_volume_A3": 11.7}, "guest_to_neighbours_A": {"Ni": [2.4, 2.4, 2.4, 2.4, 2.4, 2.4, 2.4, 2.4], "Al": [2.89, 2.89, 2.89, 2.89, 2.89, 2.89]}, "guest_Voronoi_volume_A3": 11.0, "largest_move_of_the_host_A": 0.08, "guest_Bader_charge_e": 0.16}}], "at_the_interface": [{"form": "in place of Al, 1.5 Å from the plane (the tightest site)", "such_places_per_nm2": 0.66, "r²SCAN": {"site_without_the_guest": {"neighbours": "6 Ni at a mean 2.37 Å, 1 Ta at a mean 2.63 Å and 4 Al at a mean 2.77 Å", "Voronoi_volume_A3": 11.6}, "guest_to_neighbours_A": {"Ni": [2.25, 2.27, 2.3, 2.31, 2.32, 2.34], "Ta": [2.57], "Al": [2.67, 2.69, 2.86, 2.94]}, "guest_Voronoi_volume_A3": 10.8, "largest_move_of_the_host_A": 0.09, "guest_Bader_charge_e": 0.01, "segregation_energy_eV": -0.79}}, {"form": "in place of Al, 1.2 Å from the plane", "such_places_per_nm2": 0.66, "r²SCAN": {"site_without_the_guest": {"neighbours": "6 Ni at a mean 2.47 Å, 3 Ta at a mean 2.98 Å and 4 Al at a mean 2.90 Å", "Voronoi_volume_A3": 12.8}, "guest_off_that_site_A": 0.32, "guest_to_neighbours_A": {"Ni": [2.22, 2.26, 2.28, 2.42, 2.53], "Ta": [2.6, 2.94, 2.96], "Al": [2.61, 2.84, 3.21]}, "guest_Voronoi_volume_A3": 12.1, "largest_move_of_the_host_A": 0.45, "guest_Bader_charge_e": -0.07, "segregation_energy_eV": -0.39}}, {"form": "in place of Al, 1.2 Å from the plane", "such_places_per_nm2": 0.66, "r²SCAN": {"site_without_the_guest": {"neighbours": "6 Ni at a mean 2.49 Å, 3 Ta at a mean 2.91 Å and 4 Al at a mean 2.93 Å", "Voronoi_volume_A3": 13.2}, "guest_to_neighbours_A": {"Ni": [2.35, 2.35, 2.38, 2.4, 2.42, 2.53], "Ta": [2.66, 2.8, 3.18], "Al": [2.86, 2.88, 2.95, 3.14]}, "guest_Voronoi_volume_A3": 12.4, "largest_move_of_the_host_A": 0.22, "segregation_energy_eV": -0.32}}, {"form": "in place of Al, 1.1 Å from the plane", "such_places_per_nm2": 0.66, "r²SCAN": {"site_without_the_guest": {"neighbours": "6 Ni at a mean 2.48 Å, 3 Ta at a mean 2.89 Å and 4 Al at a mean 2.92 Å", "Voronoi_volume_A3": 13.1}, "guest_to_neighbours_A": {"Ni": [2.37, 2.37, 2.38, 2.41, 2.41, 2.5], "Ta": [2.68, 2.78, 3.08], "Al": [2.88, 2.9, 2.99, 3.09]}, "guest_Voronoi_volume_A3": 12.4, "largest_move_of_the_host_A": 0.13, "segregation_energy_eV": -0.3}}, {"form": "in place of Al, 1.2 Å from the plane", "such_places_per_nm2": 0.66, "r²SCAN": {"site_without_the_guest": {"neighbours": "6 Ni at a mean 2.53 Å, 4 Al at a mean 2.80 Å and 3 Ta at a mean 2.88 Å", "Voronoi_volume_A3": 13.0}, "guest_to_neighbours_A": {"Ni": [2.31, 2.35, 2.38, 2.42, 2.45], "Al": [2.59, 2.82, 2.82, 3.18], "Ta": [2.75, 2.77, 2.93]}, "guest_Voronoi_volume_A3": 12.3, "largest_move_of_the_host_A": 0.13, "segregation_energy_eV": -0.28}}, {"form": "in place of Al, 1.2 Å from the plane", "such_places_per_nm2": 0.66, "r²SCAN": {"site_without_the_guest": {"neighbours": "6 Ni at a mean 2.53 Å, 4 Al at a mean 2.80 Å and 3 Ta at a mean 2.89 Å", "Voronoi_volume_A3": 13.0}, "guest_to_neighbours_A": {"Ni": [2.28, 2.31, 2.39, 2.43, 2.48], "Al": [2.57, 2.79, 2.87, 3.12], "Ta": [2.78, 2.83, 2.88]}, "guest_Voronoi_volume_A3": 12.3, "largest_move_of_the_host_A": 0.13, "segregation_energy_eV": -0.28}}, {"form": "in place of Al, 1.1 Å from the plane (the roomiest site)", "such_places_per_nm2": 0.66, "r²SCAN": {"site_without_the_guest": {"neighbours": "6 Ni at a mean 2.53 Å, 4 Al at a mean 2.92 Å and 3 Ta at a mean 2.93 Å", "Voronoi_volume_A3": 13.6}, "guest_to_neighbours_A": {"Ni": [2.39, 2.4, 2.43, 2.43, 2.5, 2.54], "Ta": [2.6, 2.82, 3.25], "Al": [2.67, 2.95, 3.05, 3.2]}, "guest_Voronoi_volume_A3": 12.8, "largest_move_of_the_host_A": 0.14, "segregation_energy_eV": -0.27}}], "lowest_form": {"segregation_energy_eV": {"r²SCAN": -0.79, "PBEsol": -0.73, "RPBE": -0.74}, "agreement": "The methods agree on the sign. In r²SCAN, PBEsol and RPBE the interface binds the guest. They span 0.06 eV, or 8% of the largest."}, "cohesion": {"method": "The cell is parted between its two materials by 13 Å of vacuum, with a dipole correction, and relaxed. The change in the work of separation is the guest's energy on the faces less that in its lowest form at the interface (Rice and Wang's measure), so a positive one strengthens it and a negative one embrittles it. This is ideal brittle parting, with no plasticity, and it matters only as far as the guest gathers there. r²SCAN relaxed 4 of the potential's forms on the faces. The two materials stay joined at the cell's second interface.", "lab_check": "This sort missed its lab check, of the sign of a guest's effect on adhesion. With the guest in the lowest form that counted on either face, r²SCAN (in some cases r²SCAN+rVV10) had the right sign in 12 of 13 cases where it lowers a measured adhesion, and in 6 of 11 where it raises one (3 of 11 before we found values on oxides' faces unsound, and stopped counting them). With the guest kept on the wire's face those were 9 of 13 and 9 of 11. Most of the measurements are loose, and a bare face can be far more reactive than a real one.", "doubts": ["Some of these results are doubtful; see the notes after them."], "with_the_guest_on_the_face_of_the_wire": {"form": "in place of Al, 0.1 Å beneath the outermost plane of the face of NiAl", "r²SCAN": {"site_without_the_guest": {"neighbours": "6 Ni at a mean 2.52 Å and 4 Al at a mean 2.89 Å"}, "guest_to_neighbours_A": {"Ni": [2.38, 2.38, 2.38, 2.39, 2.43, 2.44], "Al": [2.86, 2.86, 2.86, 2.89]}, "largest_move_of_the_host_A": 0.12, "guest_Bader_charge_e": 0.02, "change_in_work_function_eV": 0.01, "segregation_energy_eV": -0.31}, "change_in_work_of_separation_eV_per_guest": {"r²SCAN": 0.48, "PBEsol": 0.48, "RPBE": 0.43}, "at_this_coverage": {"r²SCAN": {"J_m2": 0.05, "percent_of_the_clean_work": 1.2}}, "agreement": "The methods agree on the sign. In r²SCAN, PBEsol and RPBE it raises the work of separation of the interface. They span 0.05 eV, or 10% of the largest."}, "with_the_guest_on_the_face_of_the_other_material": {"form": "1.9 Å beyond the outermost plane of the face of TaN, with one Al site left empty on the other face", "r²SCAN": {"site_without_the_guest": {"neighbours": "6 Ni at a mean 2.52 Å and 4 Al at a mean 2.89 Å"}, "guest_to_neighbours_A": {"Ta": [2.57, 2.58, 2.58], "N": [3.36]}, "largest_move_of_the_host_A": 0.11, "guest_Bader_charge_e": -0.73, "change_in_work_function_eV": 0.03, "segregation_energy_eV": 1.41}, "change_in_work_of_separation_eV_per_guest": {"r²SCAN": 2.2, "PBEsol": 2.41, "RPBE": 1.71}, "at_this_coverage": {"r²SCAN": {"J_m2": 0.23, "percent_of_the_clean_work": 5.7}}, "agreement": "The methods agree on the sign. In r²SCAN, PBEsol and RPBE it raises the work of this parting, which isn't the easiest. They span 0.70 eV, or 29% of the largest."}, "notes_on_the_results": {"doubts": ["In r²SCAN, on the faces, the cell without the guest is magnetic, which may be an artefact.", "The clean NiAl parts more easily within itself, so this isn't where the joint would break, and its own atoms may also gain by staying on the other face."]}}, "structure": {"about": "The lowest form at the interface, relaxed in r²SCAN, in Å, from the guest outwards. The interface is normal to z.", "cell": [[-8.591, 8.099, 0.0], [-5.727, -12.149, 0.0], [-0.058, 0.435, 23.472]], "atoms": "Si 0.00 0.00 0.00; Ni -1.42 0.04 -1.74; Ni 1.48 -0.07 -1.72; Ni 0.92 -2.03 0.54; Ni 1.53 1.66 0.49; Ni -0.95 2.06 0.51; Ni -1.51 -1.74 0.42; Ta -0.02 -0.03 2.57; Al 0.10 2.05 -1.71; Al -0.02 -2.07 -1.72; Al -2.81 0.36 0.39; Al 2.87 -0.44 0.42; Al 0.04 -0.01 -3.76; Al -2.80 -1.99 -1.70; Al 2.86 1.95 -1.66; Al -2.81 2.07 -1.65; Al 2.84 -2.12 -1.65; Ta 0.70 2.79 2.68; Ta -0.73 -2.85 2.67; Ta -2.25 1.97 2.68; Ta 2.20 -2.05 2.69; Ta 2.86 0.84 2.76; Ta -2.91 -0.91 2.73; Al 0.09 4.21 0.34; Al -0.05 -4.24 0.35; Ni -1.38 2.01 -3.69; N 0.47 -1.65 4.11; N 1.17 1.19 4.13; Ni -4.04 -1.85 0.40; N -1.71 0.37 4.11; Ni -1.39 -2.01 -3.75; Ni 1.44 -2.04 -3.72; Ni 4.07 1.81 0.50; Ni 1.48 2.00 -3.75; Ni -4.23 0.04 -1.61; Ni 4.27 -0.12 -1.59; Ni -1.30 4.07 -1.67; Ni 1.36 -4.12 -1.67; Al -2.85 0.00 -3.71; Ni -1.38 -4.11 -1.77; Ni 1.46 4.08 -1.79; Al -2.69 3.85 0.38; Al 2.90 -0.04 -3.72; Al 2.69 -3.91 0.39; Al -2.63 -3.97 0.27; Al 2.66 3.96 0.25; Ni -4.46 2.20 0.45; Ni 4.54 -2.27 0.43; N -0.99 3.20 4.13; N 3.32 -0.82 4.18; N -2.42 -2.48 4.15; Al 0.03 4.04 -3.74; Ta -0.03 -0.03 5.53; Al 0.03 -4.07 -3.76; Ta -1.49 4.82 2.69; Ta 1.41 -4.86 2.71; Al -5.75 -0.06 0.38; Ta 4.96 -1.22 2.71; Ta 3.62 3.63 2.69; Al 5.79 -0.02 0.38; Ta -5.04 1.19 2.71; Ta -3.69 -3.68 2.69; Ni -1.42 0.00 -5.76; Ni -4.30 2.01 -3.62; Ni -4.25 -2.05 -3.67; Ni 1.46 -0.01 -5.81; Ni 4.28 2.01 -3.68; Ni 4.31 -2.08 -3.64; Ni -4.18 -4.00 -1.72; N 1.89 4.01 4.13; Ni 4.22 3.98 -1.76; Al 0.02 1.99 -5.75; N -0.26 -4.48 4.14; Al -2.84 4.03 -3.64; Ni 4.30 -4.08 -1.58; N 2.61 -3.67 4.17; Al 0.03 -2.05 -5.80; N 4.05 2.01 4.17; N -3.86 2.40 4.16; Al 2.86 -4.08 -3.65; N -4.57 -0.45 4.16; Al -2.81 -4.06 -3.77; Al 5.68 1.94 -1.62; Al -5.67 -1.99 -1.62; Al 2.88 4.03 -3.79; Ta 0.69 2.81 5.56; Ta -0.74 -2.86 5.56; Ta -2.17 1.99 5.56; Ta 2.12 -2.05 5.58; Ta 2.84 0.79 5.59; Ta 1.38 5.59 2.63; Ta -2.89 -0.84 5.57; Ni -1.24 6.20 0.46; Al 0.08 6.13 -1.67; Ta -1.46 -5.64 2.63; Al -0.01 -6.17 -1.68; Ni 1.36 -6.24 0.47; Ta 4.25 -4.07 2.70; Ta 5.70 1.61 2.70; Ni 1.57 6.33 0.28; Ni -1.47 -6.36 0.27; Ta -5.74 -1.70 2.69; Al -2.87 2.00 -5.65; Al -2.81 -2.06 -5.73; Al 2.89 -2.03 -5.72; Al 2.90 2.01 -5.79; Al -5.71 -0.02 -3.65; Al 5.73 -0.03 -3.64; Al -2.78 6.04 -1.61; Al 2.83 -6.11 -1.61; Al -2.83 -6.08 -1.75; Ni -1.43 4.01 -5.69; Ni -4.27 -0.06 -5.69; Ni 4.33 -0.03 -5.73; Ni 1.45 4.01 -5.78; Ni 1.48 -4.07 -5.74; N 1.16 1.19 7.00; N 0.45 -1.64 7.00; N -1.69 0.38 7.00; Ni -1.40 6.07 -3.68; Ni -1.38 -4.09 -5.81; Ni 1.43 -6.12 -3.69; Ni 1.47 6.08 -3.76; Ni -1.40 -6.11 -3.78; N -0.28 6.03 4.14; N -3.13 5.24 4.16; Ni 7.11 2.04 0.50; N -3.14 -5.31 4.12; N -5.30 -3.28 4.17; Ta -1.46 4.83 5.57; Ta 3.56 3.63 5.57; Ta 1.41 -4.88 5.58; Ta -3.61 -3.68 5.56; Ta 4.98 -1.24 5.59; Ta -5.04 1.18 5.58; N -0.98 3.21 7.01; N -2.41 -2.46 7.00; N 3.31 -0.84 7.03; Al -0.03 -0.08 -7.82; N 1.89 -6.49 4.16; Ta 1.41 5.64 5.55; Ni -1.52 1.95 -7.68; Ta -1.46 -5.69 5.55; Ta -4.32 4.02 5.59; Ta 5.70 1.60 5.59; Ta -0.83 7.66 2.71; Ni 1.41 1.98 -7.81; Ni 4.30 -4.05 -5.66; Ta -5.76 -1.65 5.58; Ta 0.76 -7.69 2.70; Ni 1.51 -2.01 -7.82; Ni -4.28 -4.07 -5.74; Ni -1.44 -2.14 -7.85; Al -2.87 -0.09 -7.78; N 1.89 4.02 7.00; Ni 4.32 4.06 -5.81; Al 5.72 2.02 -5.67; Al -5.71 -2.05 -5.67; Al 0.02 6.05 -5.71; N -0.26 -4.48 7.01; N 4.03 2.00 7.02; Al 2.93 0.04 -7.81; N 2.60 -3.68 7.03; Al 0.23 8.34 0.35; N -3.84 2.40 7.02; Ni -1.36 8.11 -1.62; Al -0.24 -8.37 0.32; N -4.57 -0.44 7.02; Al 0.05 -6.10 -5.78; Ni 1.38 -8.16 -1.63; Ta -0.02 -0.02 8.44; N -0.95 -7.30 4.13; Al -0.02 3.95 -7.77; Al -2.84 6.05 -5.66; Al 2.89 -6.10 -5.67; Al 0.10 -4.08 -7.82; Al -2.84 -6.10 -5.80; Al 0.03 8.10 -3.68; Ta 0.69 2.81 8.45; Ta -0.74 -2.86 8.44; Al 0.01 -8.14 -3.72; Ta 2.84 0.78 8.46; Ta -2.89 -0.83 8.44; Ta -2.17 2.01 8.46; Ta 2.12 -2.06 8.46; Ni -4.23 -2.11 -7.66; Ni -4.29 2.03 -7.65; Ni 4.38 -1.99 -7.70; Al -2.87 4.03 -7.68; Ni 4.37 2.07 -7.82; Al 2.93 -4.00 -7.75; Al 2.85 4.02 -7.84; N -0.26 6.04 7.01; Al -2.88 -4.15 -7.80; N -3.13 5.23 7.03; N -3.13 -5.29 7.00; N -5.28 -3.27 7.02; N -2.43 8.09 4.18; Ta -0.75 7.66 5.58; Ta 0.69 -7.71 5.58; Al -5.65 0.00 -7.72; Al 5.77 0.02 -7.74; N 1.88 -6.51 7.03; Ni -1.40 6.01 -7.67; Ta 3.55 3.62 8.45; Ta -1.46 4.83 8.47; Ta 1.40 -4.89 8.47; Ta -3.60 -3.67 8.45; Ta 4.98 -1.25 8.47; Al -0.24 1.80 -9.76; Ni 1.36 6.00 -7.79; Ta -5.04 1.19 8.47; Ni 1.57 -6.06 -7.77; Ni -1.43 8.09 -5.67; N 0.44 -1.63 9.86; N -1.68 0.39 9.86; N 1.18 1.19 9.88; Al 0.07 -2.05 -9.82; Ni 1.36 0.04 -9.95; Ni 1.47 -8.13 -5.71; Ni -1.40 -6.11 -7.85; Ni -1.62 -0.21 -9.94; N -0.98 -7.31 7.01; Ta 1.41 5.65 8.44; N 1.18 -9.34 4.15; Ta -1.46 -5.69 8.45; Ta 5.70 1.59 8.46; Ta -4.32 4.02 8.48; Al -3.05 1.93 -9.71; Ta -5.75 -1.65 8.48; Al 3.09 -1.76 -9.79; Al 2.86 1.96 -9.82; N -2.41 -2.44 9.85; N 3.29 -0.85 9.88; N -0.95 3.23 9.89; Ni -1.52 3.79 -9.69; Al -2.88 -2.46 -9.84; Ni 1.38 3.87 -9.91; Ni 1.62 -3.93 -9.90; Ni -4.16 -0.34 -9.94; Ni -1.20 -4.29 -9.87; N 1.89 4.04 9.87; N -0.27 -4.48 9.88; N 4.03 1.98 9.88; Ni 4.56 0.17 -9.85; Ni 1.44 -10.15 -3.62; N 2.58 -3.69 9.90; N -3.83 2.39 9.90; N -4.56 -0.42 9.89; N -2.41 8.07 7.03; Al -0.03 8.04 -7.72; Al 0.09 -8.06 -7.79; Al -5.75 -2.04 -9.44; Ni 4.37 -3.79 -9.72; Ta -0.03 -0.01 11.32; Al -0.06 5.85 -9.80; Ta -0.74 7.67 8.47; Ta 0.69 -7.73 8.47; Ni 4.18 4.21 -9.89; N -0.26 6.05 9.88; N -3.12 -5.29 9.86; N -3.13 5.22 9.91; Al 0.19 -6.25 -9.82; Al 5.81 2.36 -9.81; Ta -2.87 -0.78 11.28; N -5.25 -3.27 9.91; Ta 2.03 -2.07 11.33; Ta -0.77 -2.85 11.32; Ta -2.10 2.01 11.33; Ta 0.76 2.82 11.33; Ta 2.84 0.73 11.35; N 1.17 -9.34 7.03; Al -2.66 6.11 -9.68; Al 2.98 -5.90 -9.78; Ni -4.78 -4.13 -9.99; Al -3.00 -5.96 -9.83; N 1.87 -6.53 9.90; N -1.00 -7.32 9.87; Ta 3.55 3.61 11.33; Ta 4.90 -1.25 11.35; Ta -3.53 -3.67 11.34; Ta 1.37 -4.91 11.34; Ta -5.03 1.17 11.35; Ta -1.45 4.88 11.40; Ta 1.41 5.67 11.32; Ni 1.40 -10.13 -7.61; Ta 5.69 1.52 11.31; Ta -1.49 -5.69 11.33; Ta -4.33 3.97 11.40; Ta -5.74 -1.65 11.40; Ni 1.93 -8.00 -9.97; N -2.41 8.05 9.88; Ni -1.52 8.28 -9.88; N 1.15 -9.35 9.91; Ta -0.72 7.68 11.35; Ta 0.61 -7.75 11.36"}, "run_times": ["relaxations with the learned potential PET-MAD, which propose the guest's sites, 3 runs (128 to 296 atoms): 57 to 728 s each on 16 vCPUs (AMD EPYC, Intel Xeon).", "r²SCAN relaxation, 2 runs (128 atoms): 128 to 175 s each on 8 vCPUs (AMD EPYC, Intel Xeon).", "r²SCAN single point, with a search for lower electronic states, in the DFT code, 3 runs (128 to 296 atoms): 36 to 715 s each on one H200.", "r²SCAN single point, with a search for lower electronic states, in the DFT code (128 atoms): 254 s on 16 vCPUs (AMD EPYC).", "PBEsol stresses of the perfect crystal, for its lattice, in the DFT code (2 atoms): 5 s on 16 vCPUs (AMD EPYC).", "PBEsol single point, with a search for lower electronic states, in the DFT code (128 atoms): 58 s on 16 vCPUs (AMD EPYC).", "PBEsol single point, with a search for lower electronic states, in the DFT code, 3 runs (128 to 296 atoms): 19 to 63 s each on one H200.", "RPBE stresses of the perfect crystal, for its lattice, in the DFT code (2 atoms): 7 s on 16 vCPUs (AMD EPYC).", "RPBE single point, with a search for lower electronic states, in the DFT code (128 atoms): 144 s on 16 vCPUs (Intel Xeon).", "RPBE single point, with a search for lower electronic states, in the DFT code, 4 runs (128 to 296 atoms): 23 to 275 s each on one H100.", "r²SCAN relaxation, 9 runs (296 atoms): 569 to 1,507 s each on 16 vCPUs (AMD EPYC, Intel Xeon).", "r²SCAN single point, with a search for lower electronic states, in the DFT code, 10 runs (296 atoms): 92 to 172 s each on one H100.", "PBEsol single point, with a search for lower electronic states, in the DFT code, 3 runs (296 atoms): 55 to 100 s each on one H100.", "RPBE single point, with a search for lower electronic states, in the DFT code, 2 runs (296 atoms): 45 to 95 s each on one H200.", "r²SCAN relaxation (296 atoms): 26 s on one H200.", "r²SCAN relaxation, 5 runs (296 atoms): 27 to 42 s each on one H100."]}